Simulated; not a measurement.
{"fragment": "Mo(PhEt)2", "formula": "MoC16H20", "covered_by": "NH*, 15 in the cell, or 9.0 a nm²", "abbreviations": {"PhEt": "ethylbenzene, C8H10"}, "face": "Mo(321)", "about": "Part of a network of reactions for the thermal atomic layer deposition of Mo on itself. The slab was cut from the crystal at rev-vdW-DF2's lattice (a = 3.149 Å), and is 8.2 Å thick, with its lowest 45% of atoms held. It has narrow (110) terraces, between close-packed steps. In rev-vdW-DF2's tests of this slab with Cl, CO and an adatom, a finer k-mesh than the energies' moved an energy of adsorption by up to 0.02 eV (0.9%), a wider cell (where the site was the same) by 0.010 eV (0.5%), and more held layers by 0.007 eV (0.4%), where the percentages are of those energies' mean size.", "method": "Plane-wave PAW DFT in our DFT code. rev-vdW-DF2 made the structures and vibrations, from starts that learned potentials proposed, and r²SCAN+rVV10, optB88-vdW and RPBE are single points on those structures. optB88-vdW is close kin to rev-vdW-DF2, so their agreement shows little. RPBE has no dispersion, so it binds large fragments too weakly, to the slab and to each other. A star marks what is adsorbed. Energies are electronic, with no zero-point energy unless they say so. PET-MAD ran with D3 dispersion. The slab is Mo99, with its lowest 45 atoms held, in a cell of 1.67 nm² by 30 Å, with a dipole correction. Its k-mesh is 2×2 shifted for structures and 2×2 shifted for energies, which are extrapolated from a Gaussian smearing of 0.2 eV. Each energy had a search for lower electronic states. rev-vdW-DF2's also tested for a magnet, and the other methods have spin only where it found one. In a bond or a structure the slab's atoms are marked (s) and the layer's (l), and z is from the slab's highest atom under the layer alone. Atoms count as bonded within 1.22 times the sum of their covalent radii plus 0.1 Å, and hollows of different stacking aren't told apart. Wavenumbers are with the slab held still, so by the reduced mass the stretch of a bond to one of its atoms is too low, by up to about half where that atom is much the lighter. The layer is held still too, so the stretch of a heavy atom's bond to one of its light atoms can be several times too low. The layer's copies are spectators, and whatever the equation names is added to them. Every structure has that same count, which stay whole on the slab but are arranged anew, and its energy is taken against the layer alone, as its own search arranged it, which needn't be the lowest way. What is added can squeeze the spectators into the rest of a small cell, which can cost more than on a wide face at this coverage. Only a metal atom that is added, bare or in a complex, may bond to spectators, and not if one of its ligands is their like. Any other bond to one counts as another species, and so as another step. Whether such a layer would form, or last at a process's temperature, isn't tested here.", "the_layer_alone_in_rev-vdW-DF2": {"copies_by_their_bonds": {"N to 3 Mo": 15}}, "known_errors": ["Against 9 binding energies of H, O and small molecules on Ru, Rh and Ir, derived from measurements, the mean absolute error was 0.33 eV (29% of the mean size) in rev-vdW-DF2, 0.49 (43%) in r²SCAN+rVV10, 0.33 (29%) in optB88-vdW and 0.29 (25%) in RPBE. In rev-vdW-DF2, all of them were too strong. RPBE's error is mostly that of NH₃ and two alkanes, which it binds too weakly or not at all. In rev-vdW-DF2, 7 differences between them of over 0.2 eV (0.61 on average) were 25% off, and 100% had the right sign. So rev-vdW-DF2 missed our pass mark (0.2 eV and 25%, with differences under 50% off and 85% right in sign). Trends between faces are barely tested. No measured case had a halogen, a precursor or a large ligand, or was on Mo or a compound.", "In all 26 whole reactions that were checked against tabulated enthalpies (of metal halides, carbonyls and RuO₄), all four methods put the way from the gaseous precursor to the film too far uphill, by a mean 1.6 to 1.9 eV a molecule (47% to 57% of the mean size). Their spread doesn't show this error, and how it's shared among the steps is unknown.", "That check is of clean faces. Among spectators only two values were checked, water's binding among O on Ru and CO's barrier to burning among O on Rh (with 0.44 of a layer, against the measured 0.5), and the mean absolute error was 0.18 eV (20% of the mean size) in rev-vdW-DF2, 0.33 (37%) in r²SCAN+rVV10, 0.18 (21%) in optB88-vdW and 0.27 (30%) in RPBE. These are too few for a pass.", "A lower arrangement may exist. A fragment that is no step's reactant has seldom had such a start.", "Of 161 random states and tops on covered faces, a search twice as long from another seed found one lower by over 0.1 eV for 29 (18%), by 1.12 eV at most, and only a higher one for 25. It found one for 1 of the 2 that had none.", "In 14 random cases with no spin in the narrower cells, VASP's r²SCAN+rVV10 gave the saddles' heights over their two ends within 0.008 eV of this program's on average (1.0% of their mean size), and 0.04 eV at worst."], "search": "The learned potential PET-MAD relaxed 56 starts, and then 48 changes to the lowest. The starts brought the free molecule down onto the layer or into a hole in it, or took its poses from the clean face, so a lower form may lie behind a barrier. Some were set aside, as two spectators came within bonding distance (9 starts); it broke up (1 start). Another learned potential relaxed the lowest again. DFT relaxed 6 of the proposed structures.", "reaction": "Mo(PhEt)2(g) → Mo(PhEt)2*", "its_energy_eV": {"covered": {"rev-vdW-DF2": -0.7, "r²SCAN+rVV10": -0.86, "optB88-vdW": -0.9, "RPBE": 0.38, "range": "1.28 eV, 180% of their mean size (0.20 eV without RPBE)", "signs": "differ, but only by RPBE's"}, "clean": {"rev-vdW-DF2": -5.75, "r²SCAN+rVV10": -6.38, "optB88-vdW": -5.53, "RPBE": -2.89}}, "rise_from_the_clean_face_eV": {"rev-vdW-DF2": 5.06, "r²SCAN+rVV10": 5.52, "optB88-vdW": 4.64, "RPBE": 3.27, "range": "2.25 eV, 49% of their mean size (0.88 eV without RPBE)", "signs": "agree"}, "entrance": "PET-MAD pressed the molecule through the layer onto the slab and lifted it off in several ways, and DFT relaxed only the highest point of the lowest one or two, with the height of its centre held and springs that keep its bonds from stretching far, which can raise it. A point whose layer then moved by over 0.8 Å is passed over, so the easiest way in may be lower. It lay 3.5 Å from the slab, and at -0.25 eV against the free molecule in rev-vdW-DF2. So no clear barrier over the gas was seen, but the potential may hide one further in.", "in_rev-vdW-DF2": {"bonded": "it lies clear of the slab", "bonded_on_the_clean_face": "Mo to 6 Mo; C to 1 Mo (×4); C to 2 Mo (×5); H to 1 Mo", "bonds_to_the_slab_Å": "none, and the nearest contact is 2.91 Å", "own_bonds_Å": {"C2–C6": 1.52, "Mo1–C9": 2.29, "C6–C9": 1.51, "Mo1–C10": 2.27, "C9–C10": 1.43, "Mo1–C12": 2.27, "C10–C12": 1.43, "Mo1–C14": 2.28, "C12–C14": 1.42, "Mo1–C16": 2.27, "C14–C16": 1.42, "Mo1–C18": 2.27, "C9–C18": 1.43, "C16–C18": 1.42, "C20–C24": 1.53, "Mo1–C27": 2.29, "C24–C27": 1.5, "Mo1–C28": 2.28, "C27–C28": 1.43, "Mo1–C30": 2.28, "C28–C30": 1.42, "Mo1–C32": 2.27, "C30–C32": 1.42, "Mo1–C34": 2.28, "C32–C34": 1.42, "Mo1–C36": 2.28, "C27–C36": 1.43, "C34–C36": 1.42}, "bader_charge_e": -0.01, "bader_charges_e": {"Mo1": 0.97, "C2": 0.03, "C6": 0.06, "C9": -0.1, "C10": -0.13, "C12": -0.13, "C14": -0.12, "C16": -0.12, "C18": -0.13, "C20": 0.03, "C24": 0.07, "C27": -0.09, "C28": -0.12, "C30": -0.11, "C32": -0.11, "C34": -0.11, "C36": -0.12}, "work_function_eV": {"the_layer_alone": 3.01, "with_it": 2.85}, "wavenumbers_cm-1": "13 19 29 37 41 44 45 70 80 98 126 148 183 211 226 240 271 317 321 330 346 356 376 393 412 436 449 457 483 533 565 590 607 627 649 735 749 757 770 781 796 803 817 819 846 868 883 893 893 949 959 971 976 981 985 999 1008 1042 1055 1058 1065 1106 1114 1122 1124 1164 1183 1225 1247 1261 1290 1299 1315 1354 1360 1369 1380 1388 1389 1408 1422 1425 1430 1434 1444 1445 1451 1455 1462 1483 1504 2853 2928 2929 2935 2942 2969 2990 3003 3009 3012 3032 3044 3050 3050 3055 3061 3064 3068 3073 3076", "to_the_nearest_spectators_Å": ["C9–H(l) 2.31", "C16–H(l) 2.61", "C12–H(l) 2.75"], "structure_Å": "Mo1 0.00 0.00 5.48; C2 -2.40 3.22 4.06; H3 -3.39 3.69 4.10; H4 -1.83 3.72 3.27; H5 -1.90 3.42 5.02; C6 -2.53 1.73 3.79; H7 -3.23 1.27 4.51; H8 -3.01 1.60 2.79; C9 -1.24 0.94 3.79; C10 0.04 1.56 3.82; H11 0.12 2.65 3.91; C12 1.24 0.78 3.74; H13 2.21 1.27 3.78; C14 1.16 -0.63 3.62; H15 2.07 -1.23 3.55; C16 -0.12 -1.27 3.59; H17 -0.18 -2.36 3.50; C18 -1.30 -0.49 3.68; H19 -2.28 -0.98 3.67; C20 -2.98 1.33 8.96; H21 -2.23 1.88 9.56; H22 -3.94 1.84 9.06; H23 -3.08 0.33 9.41; C24 -2.55 1.23 7.49; H25 -3.32 0.70 6.92; H26 -2.48 2.24 7.06; C27 -1.23 0.53 7.34; C28 -1.17 -0.89 7.21; H29 -2.11 -1.46 7.17; C30 0.07 -1.57 7.12; H31 0.09 -2.66 7.01; C32 1.29 -0.84 7.16; H33 2.24 -1.35 7.07; C34 1.25 0.58 7.30; H35 2.18 1.15 7.31; C36 0.00 1.25 7.38; H37 -0.02 2.34 7.47; H(l) -0.66 0.96 1.55; H(l) 0.57 -1.13 1.07; H(l) 1.76 2.42 1.59"}, "notes": ["Mo(PhEt)2* is bound differently on the clean face (Mo to 6 Mo; C to 1 Mo (×4); C to 2 Mo (×5); H to 1 Mo), so the two faces' values are of unlike states."], "doubts": ["Some of these results are doubtful; see the notes after them."], "notes_on_the_results": {"doubts": ["Mo(PhEt)2* on the clean face has a ring that lies on the slab, and holds its Mo by only one carbon, so it's well on the way to splitting."]}, "run_times": ["a search for a fragment's layers with the learned potential PET-MAD (171 atoms): 4,834 s on 16 vCPUs (Intel Xeon).", "anneals by molecular dynamics, and relaxations with a learned potential, and not DFT (129 atoms): 99 s on one shared H100.", "relaxations with a learned potential, and not DFT, 2 runs (129 to 166 atoms): 1 s each on one shared H100.", "rev-vdW-DF2 relaxation of a slab in our DFT code, 10 runs (129 to 166 atoms): 117 to 1,249 s each on 16 vCPUs (AMD EPYC, Intel Xeon).", "rev-vdW-DF2 single point on a slab in our DFT code, with a search for lower electronic states, 7 runs (129 to 166 atoms): 97 to 2,075 s each on 16 vCPUs (AMD EPYC, Intel Xeon).", "a search for a fragment's poses with the learned potential PET-MAD (136 atoms): 2,212 s on 16 vCPUs (Intel Xeon).", "a search for a fragment's poses among spectators with the learned potential PET-MAD (166 atoms): 2,923 s on 16 vCPUs (AMD EPYC).", "r²SCAN+rVV10 single point on a slab in our DFT code, with a search for lower electronic states, 4 runs (129 to 166 atoms): 497 to 1,304 s each on 16 vCPUs (AMD EPYC, Intel Xeon).", "optB88-vdW single point on a slab in our DFT code, with a search for lower electronic states, 4 runs (129 to 166 atoms): 99 to 295 s each on 16 vCPUs (AMD EPYC, Intel Xeon).", "RPBE single point on a slab in our DFT code, with a search for lower electronic states, 4 runs (129 to 166 atoms): 129 to 240 s each on 16 vCPUs (AMD EPYC, Intel Xeon).", "rev-vdW-DF2 force constants of an adsorbate by finite differences in our DFT code, 7 runs (166 atoms): 1,456 to 2,493 s each on 16 vCPUs (AMD EPYC, Intel Xeon).", "rev-vdW-DF2 relaxation with a molecule's height held in our DFT code, with the learned potential PET-MAD choosing the steps, 2 runs (166 atoms): 595 to 4,383 s each on 16 vCPUs (AMD EPYC, Intel Xeon)."]}